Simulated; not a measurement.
{"formula": "SrFeF5", "space_group": "Immm", "property": "magnetic ground state among collinear orders", "method": {"name": "r²SCAN+U (U = 2.5 eV on Fe)", "program": "dft", "known_error": "On oxides and halides with a U in our tests, it told rightly whether a magnet has a net moment or is an antiferromagnet in 158 of 184, missed measured ordered moments by 0.3 μB on average, and gave an order to 10 of 11 that really have none. Its competing phases and elements may have used any of our builds. Put on one zero, their energies agreed within 0.13 meV per atom in nine of ten, but about one magnetic run in fifty ended in another state."}, "notes": ["The moments are spins alone, and a site's is that within a sphere whose radius is about 0.4 of its atom's shortest bond.", "A label such as F3 counts that element's sites, in the structure's order.", "In our tests on five chlorides and bromides, the gap in r²SCAN with a U was up to 1.5 eV too narrow. We have tested no fluoride, whose gap may be several eV too narrow."], "caution": "Some of these results are doubtful; see the notes after them.", "values": {"magnetic_order": "antiferromagnetic", "kind_of_order_is_decided_in_this_method": true, "net_moment_μB_per_formula_unit": 0.0, "site_moments_μB": {"Fe": [4.05, -4.05], "F3": [0.1, -0.1], "F2": [0.08, -0.08]}, "list_of_orders": [{"order": "the ground state's order (spins opposed in all of the Fe–Fe pairs at 3.99 Å, half at 5.79 Å and all at 6.76 Å)", "energy_meV_per_magnetic_atom": -51}, {"order": "spins opposed in all of the Fe–Fe pairs at 3.99 Å, half at 5.79 Å and none at 6.76 Å", "energy_meV_per_magnetic_atom": -51}, {"order": "spins opposed in none of the Fe–Fe pairs at 3.99 Å, half at 5.79 Å and all at 6.76 Å", "energy_meV_per_magnetic_atom": -0.9}, {"order": "spins opposed in none of the Fe–Fe pairs at 3.99 Å, all at 5.79 Å and none at 6.76 Å", "energy_meV_per_magnetic_atom": 0.0}, {"order": "parallel spins", "energy_meV_per_magnetic_atom": 0}]}, "structure": {"cell": {"a": 3.977, "b": 6.771, "c": 8.512}, "sites": [["Sr", "2a", 0, 0, 0], ["Fe", "2c", 0.5, 0.5, 0], ["F", "2d", 0.5, 0, 0.5], ["F", "4h", 0, 0.2882, 0.5], ["F", "4i", 0, 0, 0.2782]], "relaxed_in": "r²SCAN+U (U = 2.5 eV on Fe)", "starting_structure": "a calculated one from the Open Quantum Materials Database"}, "ground_state": {"method": "r²SCAN+U", "program": "dft", "energy_above_hull_meV_per_atom": 45}, "notes_on_the_results": {"notes": ["By their coarse meshes of k-points, the list's energies can be several meV off.", "The crystal's relaxation began in space group C2/m with 7 atoms in the primitive cell, and ended within 0.03 Å of the higher symmetry of space group Immm.", "The crystal lies 45 meV per atom above another structure of this formula, a measured one (COD 1525539) in space group P2_1/c.", "Spins are opposed in all of the Fe–Fe pairs at 3.98 Å. The spins form alternating (110) layers, 3.4 Å apart. The pairs that F bridges at over 140° are Fe–F–Fe at 3.98 Å (180°), all opposed.", "This is the lowest state found from ten collinear starts. The list's distances and energies, per Fe, are from rougher runs with fewer k-points, on the structure relaxed from parallel spins. With the two compared states relaxed and with the full k-points, this state lies 52 meV per Fe below parallel spins. The list leaves out the state without moments, which lies at +3491."]}}